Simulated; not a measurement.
{"formula": "Cs3NpCl6", "space_group": "C2/m", "property": "magnetic ordering temperature, exchange couplings and magnons", "method": {"name": "r²SCAN+U (U = 1 eV on Np) fit to collinear orders' energies, with a classical Monte Carlo", "program": "The DFT code and UppASD 6.0.2", "known_error": "Our tests had too few crystals with such spins to give its error."}, "notes": ["These values belong to the calculated collinear order, which may well not be the real one, and another order would have others.", "The couplings are from the energies of collinear orders, with the relaxed crystal held. 14 runs were made, in cells of up to 40 atoms. The k-meshes have 6 to 18 points.", "The remaining notes are on the crystal's structure and ground state.", "The ground state's moments on neptunium are the spins alone, without the orbital moments that spin–orbit coupling brings. The real moments on neptunium, and their order, may be quite different, or they may vanish.", "With spin–orbit coupling a gap in r²SCAN+U is usually too narrow, so it needn't be nearer the real one than the gap without.", "r²SCAN+U can choose the wrong magnetic order, or give one to a crystal that really has none."], "caution": "Some of these results are doubtful; see the notes after them.", "structure": {"cell": {"a": 13.97, "b": 8.064, "c": 8.511, "beta": 122.25}, "sites": [["Cs", "2a", 0, 0, 0], ["Cs", "4i", 0.2417, 0, 0.7276], ["Np", "2d", 0, 0.5, 0.5], ["Cl", "4i", 0.2869, 0, 0.178], ["Cl", "8j", 0.073, 0.2634, 0.3542]], "relaxed_in": "r²SCAN+U (U = 1 eV on Np)", "starting_structure": "a calculated one from the Alexandria database"}, "values": {"curie_temperature_K": null}, "ground_state": {"method": "r²SCAN+U", "program": "dft", "energy_above_hull_meV_per_atom": 27, "magnetic_order": "ferromagnetic", "kind_of_order_is_decided_in_this_method": false}, "notes_on_the_results": {"notes": ["The fit is too poor for any of the figures below to be given as a value. Such a misfit comes from couplings of more than two spins, from orbitals that are filled differently in different orders, or from longer couplings than could be fitted.", "They are fitted to E = −Σ J e·e over pairs of unit vectors, so a positive J favours parallel spins. There are 4 couplings, out to 8.6 Å, which take in those of longer bonds. Of the couplings, 3 are too small to tell from none, and taken as none. The fit misses the energies by 0.00 meV per spin, where those energies span 0.02 meV per spin. The spins are Np 4.0 μB, by the orders' net moments. Spin–orbit coupling is left out, and the functional describes the f moments of Np badly, so what follows may be far from the truth.", "No coupling reaches 0.01 meV, so its spins are as good as free, and there are no values.", "The remaining notes are on the crystal's structure and ground state.", "The crystal lies 27 meV per atom above another structure of this formula, one built by analogy with a form of Cs₃PrCl₆, in space group C2/c.", "The magnetic order is undecided, since the lowest states are too close to rank with confidence. The spins lie 8.1 Å or more apart and hardly couple, so they would be paramagnetic at all but the lowest temperatures."]}, "run_times": {"this_property": ["r²SCAN+U single point, 12 runs (spin-polarised): from 22 s (20 atoms, 15 k-points) to 1.7 min (40 atoms, 6 k-points) on 16 vCPUs (Intel Xeon), summing to 10 min.", "r²SCAN+U single point, 2 runs (20 atoms, 12 k-points, spin-polarised): 75 s to 1.9 min each on 4 vCPUs (Intel Xeon).", "Together these used 2.9 vCPU-hours."]}}